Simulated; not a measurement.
{"material": "amorphous Ge₃₅As₂₈Se₃₇", "nominal_atomic_percent": {"As": 28.0, "Ge": 35.0, "Se": 37.0}, "how_its_cells_were_made": "A learned potential (a NEP) cooled 6 melts of about 100 atoms (starting temperature 1200 K) at 0.7 K/ps, under 0.3 GPa, and another, PET-MAD, annealed them. VASP, in r²SCAN+rVV10 without spin, then relaxed each glass's atoms and volume at 0 K. The melts were cooled under a load, which was chosen to bring six trial glasses near their measured densities. So fast a quench leaves more disorder than a real glass has, and the composition may really crystallise or unmix.", "cell": "Number 5 of 6. One cell's values scatter about the glass's.", "atoms_in_the_cell": {"As": 28, "Ge": 35, "Se": 37}, "structure": {"method": "A learned potential's quench, last relaxed in r²SCAN+rVV10 by our DFT code.", "cubic_cell_side_angstrom": 13.76, "positions_angstrom": {"As": [[6.0, 4.56, 1.87], [2.09, 2.99, 2.51], [11.2, 5.62, 3.08], [2.1, 7.8, 12.83], [10.35, 0.54, 9.34], [9.03, 6.04, 0.68], [7.86, 11.39, 6.71], [7.43, 7.25, 13.05], [2.82, 9.16, 9.19], [11.27, 1.68, 11.43], [4.52, 1.14, 13.54], [11.23, 6.91, 6.48], [10.77, 0.1, 13.27], [9.59, 8.67, 6.06], [1.75, 5.36, 1.86], [10.41, 11.85, 9.62], [13.61, 11.19, 12.23], [7.69, 0.79, 2.66], [8.38, 13.42, 12.7], [0.61, 13.64, 0.6], [1.82, 5.33, 13.05], [5.68, 12.3, 7.66], [7.02, 11.62, 4.4], [1.06, 2.26, 0.38], [7.79, 3.72, 0.32], [10.88, 7.9, 2.14], [13.33, 9.63, 7.25], [10.86, 4.74, 9.62]], "Ge": [[13.05, 5.14, 1.54], [10.69, 8.36, 11.73], [4.33, 3.47, 6.96], [6.6, 9.01, 10.79], [12.81, 2.37, 5.84], [3.04, 13.1, 0.65], [3.1, 10.1, 3.46], [8.21, 0.62, 10.43], [11.3, 11.89, 11.93], [5.6, 9.56, 4.25], [6.92, 1.14, 0.3], [4.95, 9.86, 12.91], [0.35, 12.51, 10.15], [7.83, 10.92, 12.44], [1.22, 3.99, 8.63], [5.25, 9.91, 8.6], [10.15, 4.84, 7.2], [6.69, 4.08, 4.37], [4.38, 2.7, 1.65], [3.22, 1.11, 9.1], [9.08, 8.6, 3.66], [5.35, 6.26, 0.22], [3.59, 7.54, 5.66], [11.54, 10.1, 5.61], [2.05, 13.17, 4.69], [12.48, 9.3, 3.46], [12.8, 6.23, 4.8], [11.85, 8.09, 8.58], [12.63, 11.57, 8.5], [5.55, 2.45, 9.68], [8.85, 6.35, 9.59], [13.45, 1.13, 10.35], [11.14, 12.54, 5.45], [0.06, 12.85, 2.95], [10.74, 5.83, 12.53]], "Se": [[5.66, 1.78, 3.67], [3.5, 7.53, 10.87], [3.79, 12.53, 2.85], [8.99, 10.96, 3.22], [9.1, 13.45, 6.4], [2.26, 2.2, 6.93], [6.36, 12.89, 9.92], [12.83, 6.74, 13.58], [7.92, 5.63, 7.5], [9.09, 8.8, 9.8], [10.13, 10.19, 13.28], [12.97, 9.1, 11.07], [12.98, 13.24, 6.81], [1.74, 2.34, 10.76], [2.28, 7.37, 7.66], [2.51, 12.55, 9.22], [4.13, 4.71, 12.63], [0.41, 4.55, 5.67], [3.86, 8.08, 0.82], [13.49, 10.7, 1.86], [9.05, 2.76, 2.21], [5.74, 8.52, 6.6], [4.3, 4.83, 5.0], [12.83, 2.61, 8.48], [2.61, 10.98, 5.69], [6.17, 2.04, 7.22], [12.56, 2.87, 0.94], [3.16, 11.45, 12.72], [10.41, 3.07, 5.67], [6.99, 5.92, 11.04], [6.54, 10.76, 0.71], [12.9, 6.02, 9.59], [0.54, 7.89, 4.08], [7.92, 2.93, 10.64], [6.89, 7.74, 3.28], [11.56, 13.73, 3.43], [4.43, 4.64, 8.99]]}}, "density": {"method": "The volume that VASP's r²SCAN+rVV10 gave after the learned potential's quench.", "known_error": "It was about 4% under the measured density in 32 chalcogenide glasses and films.", "g_per_cm3": 4.82}, "thermal_conductivity": {"method": "Calculated by the harmonic theory of Allen and Feldman, in r²SCAN+rVV10 without spin, by our plane-wave PAW DFT code. That relaxed the cell's atoms again at its volume, to 0.003 eV/Å, and found its force constants by perturbation theory, at 300 eV and Γ. They were interpolated to 4×4×4 wavevectors, with the long-ranged forces of the Born charges. A mode's diffusivity sums its couplings to the others by the heat flux, and we gave that sum's delta function a Gaussian's standard deviation of 0.44 meV, which is four spacings of the lower half of the modes. The modes have Bose–Einstein statistics, and the structure is frozen at every temperature. Anharmonicity, the long free paths of sound waves, any electrons' heat and a film's interfaces are left out.", "known_error": "It usually reads low, and it failed its check on changes. For about 35 chalcogenide glasses and films at room temperature, it gave a median of about 0.75 of the measured value, and 0.6 to 1.15 for eight in ten. Most bulk selenides read about 0.7, as did Ge₂Sb₂Te₅, the best-measured film, while one laboratory's films and two Te-rich glasses mostly read high. It followed the changes among bulk Ge–Ga–Se glasses, but among like tellurides it did worse than assuming none. Other temperatures are unchecked, and many such glasses soften or crystallise below 600 K.", "at_300_k_w_per_m_k": 0.176, "along_x_y_and_z_at_300_k_w_per_m_k": [0.18, 0.194, 0.153], "by_temperature_w_per_m_k": {"100 K": 0.155, "150 K": 0.167, "200 K": 0.172, "250 K": 0.174, "300 K": 0.176, "400 K": 0.177, "500 K": 0.178, "600 K": 0.178}}, "dielectric_response": {"method": "Perturbation theory in r²SCAN+rVV10 by our DFT code, on one shifted k-point, with the ions' part from the harmonic modes at Γ. One soft mode can dominate that part in a cell.", "known_error": "These weren't checked against measurements, and defect levels in a quenched cell's gap can inflate them. In 99 chalcogenide cells the electronic constant was a median 6% above that of a method in VASP, and the static one 9%. In this cell, the program warned that the k-points may be too few for this response.", "electronic_dielectric_constant": 13.3, "static_dielectric_constant": 22.4, "mean_born_charges_e": {"As": 0.1, "Ge": 1.91, "Se": -1.88}}, "run_times": ["r²SCAN+rVV10 relaxation, perturbation theory with a field and Allen–Feldman sums in our DFT code (100 atoms): 948 s on 16 vCPUs (AMD EPYC)."]}